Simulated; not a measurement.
{"material": "amorphous Si₈₆N₁₄ at 2.344 g/cm³", "family": "covalent amorphous films", "design": {"base": "Si", "second": "N", "second_percent": 14, "third": null, "third_percent": 0, "fourth": null, "fourth_percent": 0, "packing": 96}, "nominal_atomic_percent": {"N": 14.0, "Si": 86.0}, "method": "One cell of this glass, which learned potentials quenched from the melt and DFT then relaxed. One cell's values scatter about the glass's. Springs hindered gas molecules from forming while it was hot, and where there is Si they also hinder any O from bonding to C or H. The density is an input. So fast a quench leaves far more dangling bonds than a real film has, and the composition may really crystallise or unmix. VASP then calculated the cells in r²SCAN+rVV10 at one k-point, without spin. A cell counts as relaxed if no force is over 0.15 eV/Å. A learned potential proposes how the ions follow a strain or a field, and directions in which it slides are pinned. That can leave one cell's modulus a fifth too high. The moduli are Voigt's averages, an upper bound. Neighbours are counted within 0.4 Å of the sum of their covalent radii but not across four-membered rings, and their means are over the atoms other than hydrogen. The mean bond length averages each kind of bond's median, and leaves out bonds to hydrogen. The formation energy is from the elements' crystals and molecules, whose runs had their own cutoff and k-meshes, with no correction. The electrons' responses are plain r²SCAN's. The spectrum is of independent electrons on a finer mesh, with the empty bands raised by HSE06's shift. The index is at 633 nm, from ε∞ in a finite field, with that spectrum's dispersion. A defect's absorption can pull a cell's index below √ε∞.", "check_against_measurements": {"summary": "Against measurements on deposited films, at their measured densities, this method's mean error, and its root-mean-square error in a change, were: Young's modulus 15% high and 31% (9 cases, and 4 with no value); index 31% high and 76% (10 cases, and 7 with no value); dielectric constant κ 4% low and 23% (13 cases, and 1 with no value). Over amorphous materials of all sorts, they were 1% high and 2% for 50 bond lengths, and 1% high and 13% for 53 coordination numbers. The index did no better than predicting no change. No formation energy or thermal conductivity was compared.", "properties": {"Young's modulus": {"bar": "missed, with an error in a change of 31%, against a bar of 22% and 143% for predicting no change", "least_change_taken_as_resolved": "37%"}, "dielectric constant κ": {"bar": "missed, with an error in a change of 23%, against a bar of 15% and 40% for predicting no change", "least_change_taken_as_resolved": "27%"}, "mean bond length": {"bar": "missed, with an error in a change of 2.7% among films, against a bar of 2% and 22% for predicting no change", "least_change_taken_as_resolved": "4%"}, "mean coordination number": {"bar": "missed, with an error in a change of 13% (15% among films), against a bar of 10% and 69% for predicting no change", "least_change_taken_as_resolved": "17%"}}, "failed": {"refractive index": "an error in a change of 76%, against a bar of 3.5% and 18% for predicting no change"}}, "atoms_in_the_cell": {"N": 14, "Si": 86}, "density_g_per_cm3": 2.344, "youngs_modulus_gpa": 128.279, "mean_coordination": 3.84, "mean_bond_length_angstrom": 2.235, "formation_energy_ev_per_atom": -0.009, "pressure_gpa": -2.197, "bulk_modulus_gpa": 81.851, "shear_modulus_gpa": 51.776, "hse06_gap_between_levels_at_gamma_ev": 0.264, "failures": ["It gave no response to a field. Its ε∞ was very uneven or far too large, as a level in the gap can make it, and is left out."], "structure_from_the_learned_potential": {"cubic_cell_side_angstrom": 12.276, "positions_angstrom": {"N": [[10.098, 11.131, 8.53], [5.843, 0.074, 5.284], [9.076, 4.781, 10.685], [6.435, 0.075, 2.244], [5.68, 11.841, 11.637], [10.681, 11.603, 1.497], [9.625, 12.261, 11.097], [7.131, 2.696, 3.018], [5.32, 9.955, 1.494], [8.78, 3.992, 1.104], [8.69, 1.165, 1.13], [9.649, 9.367, 10.826], [4.341, 1.523, 3.322], [8.0, 10.696, 0.508]], "Si": [[6.686, 11.631, 8.124], [11.2, 0.55, 2.733], [0.203, 9.127, 4.735], [9.588, 2.55, 0.543], [10.263, 8.649, 4.396], [6.775, 1.048, 6.467], [10.555, 8.154, 2.101], [8.87, 10.407, 5.128], [5.506, 10.834, 6.23], [2.887, 2.694, 7.555], [4.918, 6.626, 4.924], [11.64, 4.365, 8.325], [1.846, 3.343, 10.732], [3.399, 9.725, 6.972], [2.99, 7.773, 11.627], [8.254, 6.588, 6.84], [2.789, 4.046, 5.638], [4.999, 4.299, 4.947], [6.471, 8.705, 10.19], [8.713, 10.443, 7.639], [4.134, 8.672, 1.227], [11.837, 2.756, 1.327], [1.5, 7.366, 3.956], [6.262, 3.332, 6.647], [0.078, 6.64, 2.235], [10.238, 6.639, 5.606], [3.692, 7.37, 6.787], [1.894, 3.81, 3.542], [4.771, 6.774, 2.553], [8.611, 7.323, 1.01], [1.622, 1.383, 1.046], [3.24, 10.74, 9.108], [10.042, 4.564, 4.355], [0.9, 0.244, 4.168], [1.904, 4.463, 8.745], [1.035, 10.494, 3.035], [0.951, 9.811, 6.799], [2.878, 9.082, 3.125], [8.324, 5.217, 12.2], [0.544, 12.101, 6.574], [6.734, 9.484, 4.755], [4.647, 3.976, 1.06], [8.292, 3.496, 9.701], [8.199, 9.196, 11.84], [10.347, 10.904, 10.251], [5.975, 5.028, 11.73], [10.191, 7.994, 9.743], [10.741, 0.28, 7.688], [1.136, 1.244, 10.056], [4.906, 6.852, 10.556], [5.273, 0.079, 3.61], [1.794, 12.029, 11.691], [3.407, 2.421, 12.177], [5.446, 10.979, 10.078], [8.144, 4.146, 2.749], [12.114, 6.386, 7.095], [11.681, 10.155, 1.324], [4.988, 10.094, 3.254], [0.157, 10.439, 11.372], [8.196, 8.247, 8.484], [0.126, 4.508, 11.796], [9.215, 1.283, 6.222], [6.341, 11.224, 0.878], [4.838, 3.685, 8.419], [1.521, 6.192, 0.454], [10.656, 5.48, 10.283], [9.682, 1.725, 10.628], [9.262, 11.934, 0.499], [7.1, 7.207, 4.906], [7.155, 6.348, 2.683], [1.872, 6.2, 5.944], [3.016, 5.269, 2.009], [0.061, 8.303, 8.532], [8.202, 4.305, 7.45], [1.682, 9.136, 10.146], [11.96, 4.408, 2.998], [11.431, 2.011, 9.168], [10.093, 3.452, 6.408], [9.329, 0.289, 4.159], [5.375, 2.973, 3.037], [6.061, 3.092, 10.343], [2.201, 0.495, 8.132], [4.942, 1.05, 11.014], [7.762, 1.125, 2.578], [3.935, 5.873, 8.609], [2.572, 1.607, 3.167]]}}, "structure_relaxed_by_dft": {"cubic_cell_side_angstrom": 12.276, "positions_angstrom": {"N": [[10.117, 11.149, 8.542], [5.839, 0.069, 5.287], [9.017, 4.738, 10.683], [6.407, 0.089, 2.223], [5.624, 11.815, 11.605], [10.692, 11.62, 1.503], [9.661, 12.257, 11.1], [7.13, 2.696, 3.021], [5.306, 9.969, 1.497], [8.776, 3.975, 1.099], [8.674, 1.172, 1.115], [9.685, 9.368, 10.843], [4.331, 1.532, 3.339], [7.994, 10.712, 0.496]], "Si": [[6.679, 11.618, 8.126], [11.185, 0.579, 2.77], [0.172, 9.12, 4.745], [9.593, 2.546, 0.516], [10.236, 8.614, 4.421], [6.749, 1.053, 6.471], [10.58, 8.154, 2.104], [8.867, 10.412, 5.136], [5.491, 10.82, 6.235], [2.855, 2.705, 7.49], [4.949, 6.652, 4.887], [11.27, 4.26, 8.184], [1.928, 3.395, 10.76], [3.386, 9.728, 6.949], [3.05, 7.808, 11.612], [8.246, 6.578, 6.855], [2.758, 4.055, 5.599], [4.963, 4.325, 4.931], [6.552, 8.67, 10.224], [8.725, 10.47, 7.637], [4.144, 8.66, 1.237], [11.766, 2.635, 1.413], [1.49, 7.359, 4.006], [6.179, 3.316, 6.62], [0.115, 6.647, 2.226], [10.279, 6.613, 5.683], [3.737, 7.382, 6.75], [1.874, 3.83, 3.508], [4.753, 6.766, 2.53], [8.629, 7.308, 1.01], [1.563, 1.413, 1.087], [3.29, 10.732, 9.082], [10.039, 4.604, 4.335], [0.898, 0.225, 4.184], [2.336, 4.543, 8.846], [1.043, 10.474, 3.056], [0.94, 9.787, 6.804], [2.874, 9.055, 3.131], [8.294, 5.198, 12.205], [0.546, 12.083, 6.559], [6.732, 9.483, 4.761], [4.663, 4.025, 1.107], [8.234, 3.42, 9.717], [8.234, 9.196, 11.869], [10.393, 10.9, 10.265], [5.962, 4.969, 11.716], [10.21, 7.99, 9.75], [10.754, 0.294, 7.668], [1.199, 1.355, 9.959], [4.985, 6.854, 10.598], [5.26, 0.076, 3.61], [1.79, 12.158, 11.621], [3.371, 2.475, 0.073], [5.492, 10.856, 10.072], [8.15, 4.151, 2.744], [12.202, 6.26, 7.208], [11.699, 10.175, 1.323], [4.98, 10.092, 3.263], [0.219, 10.464, 11.365], [8.23, 8.273, 8.467], [0.154, 4.654, 11.608], [9.164, 1.259, 6.229], [6.326, 11.224, 0.867], [4.811, 3.675, 8.452], [1.529, 6.255, 0.392], [10.544, 5.459, 10.167], [9.688, 1.712, 10.616], [9.266, 11.942, 0.507], [7.14, 7.216, 4.891], [7.153, 6.34, 2.687], [1.903, 6.188, 5.977], [2.985, 5.305, 1.99], [0.103, 8.264, 8.574], [8.079, 4.302, 7.48], [1.734, 9.155, 10.147], [11.945, 4.402, 2.962], [11.44, 2.025, 9.146], [9.92, 3.451, 6.356], [9.299, 0.278, 4.159], [5.369, 2.99, 3.062], [5.994, 2.991, 10.354], [2.229, 0.498, 8.071], [4.769, 1.033, 11.209], [7.753, 1.118, 2.57], [4.201, 5.966, 8.579], [2.552, 1.614, 3.193]]}}, "run_times": ["melt and quenches on learned NEPs in LAMMPS, and an anneal on PET-MAD-S 1.6, 6 runs (100 atoms): 4,361 to 4,563 s each on 4 vCPUs (AMD EPYC).", "r²SCAN+rVV10 relaxation in VASP, 6 runs (100 atoms): 287 to 1,006 s each on 16 vCPUs (AMD EPYC, Intel Xeon).", "r²SCAN response to a field in VASP, with no result, 3 runs: 66 to 140 s each on 16 vCPUs (AMD EPYC, Intel Xeon).", "r²SCAN+rVV10 elastic constants in VASP, 6 runs (100 atoms): 1,189 to 3,548 s each on 16 vCPUs (AMD EPYC).", "HSE06 levels in VASP, 4 runs (100 atoms): 128 to 310 s each on 16 vCPUs (AMD EPYC).", "r²SCAN optical spectrum in VASP, 4 runs (100 atoms): 614 to 942 s each on 16 vCPUs (AMD EPYC).", "r²SCAN response to a field in VASP (100 atoms): 2,953 s on 16 vCPUs (AMD EPYC).", "r²SCAN+rVV10 force constants in VASP (100 atoms): 1,356 s on 16 vCPUs (Intel Xeon)."]}